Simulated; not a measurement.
{"formula": "CaFeGe2O6", "space_group": "C2/c", "property": "surface energy and band edges", "of": {"face": "(0 1 0)", "termination": "2 O, with Ca at 0.57 Å beneath it as cut"}, "method": {"name": "r²SCAN+U (U = 2.5 eV on Fe) on a slab, with HSE06 for the band edges that are marked so", "program": "dft", "known_error": "Magnets with a gap are untested, and on ten faces of other crystals ionisation energies were on average 0.8 eV too low in r²SCAN and 0.4 eV off in HSE06, and up to 1.7 and 1.1 too low. No slab in those tests had a U."}, "notes": ["The slab was started in the crystal's magnetic order, and no other was tried at the face.", "The moments are sizes, for each element's outermost atoms, however deep those lie. Each is within a sphere whose radius is about 0.4 of its atom's shortest bond, so a change in that bond at the face changes the value by that alone.", "The cut isn't flat, but goes round some atoms.", "The cut breaks 7.4 Ca–O (2.36 Å) and 7.4 Fe–O (2.10 Å) bonds per nm², for the two new faces together.", "The slab is bare and stoichiometric. A learned potential (PET-OMat) chose its cut and starting positions, from which r²SCAN+U relaxed it, with its middle held. A reconstruction may have been missed.", "The remaining notes are on the crystal's structure and ground state.", "In our tests on oxides, the gap in r²SCAN with a U missed measured ones by 0.5 eV on average, and was about as often too wide as too narrow.", "r²SCAN+U can choose the wrong magnetic order, or give one to a crystal that really has none."], "caution": "Some of these results are doubtful; see the notes after them.", "structure": {"cell": {"a": 10.187, "b": 9.056, "c": 5.434, "beta": 103.83}, "sites": [["Ca", "4e", 0, 0.1948, 0.25], ["Fe", "4e", 0, 0.588, 0.25], ["Ge", "8f", 0.2139, 0.0985, 0.7714], ["O", "8f", 0.1117, 0.4053, 0.142], ["O", "8f", 0.1323, 0.258, 0.652], ["O", "8f", 0.1427, 0.0332, 0.0233]], "relaxed_in": "r²SCAN+U (U = 2.5 eV on Fe)", "starting_structure": "a calculated one from the Materials Project", "slab": {"atoms": 120, "thickness_A": 27.2, "surface_cell": {"a": 5.43, "b": 10.19, "gamma": 76.2}}}, "values": {"surface_energy_J_per_m2": 0.85, "ionisation_energy_eV": 5.06, "electron_affinity_eV": 3.57, "ionisation_energy_hse06_eV": 5.24, "electron_affinity_hse06_eV": 3.26, "gap_at_face_eV": 1.48, "tensile_surface_stress_averaged_over_directions_N_per_m": 1.3, "outer_atoms_move_out_from_slab_middle_A": {"O": -0.01}, "moment_within_spheres_of_topmost_atoms_μB": {"Fe": 3.3}, "their_moment_within_spheres_in_the_crystal_μB": {"Fe": 3.48}}, "ground_state": {"method": "r²SCAN+U", "program": "dft", "energy_above_hull_meV_per_atom": 6, "magnetic_order": "antiferromagnetic"}, "notes_on_the_results": {"notes": ["Those differ slightly, which adds to the error of any difference between the runs, and can by itself fail a check.", "In HSE06 the crystal and the slab may have their open shells in different states, so its band edges are less sure.", "In the slab's middle, the orbitals that have a U started from the crystal's own filling. Near its faces they went on from a thinner slab's, which had started from that too. The free atoms were slightly shaken. Some or all of the outer Fe ions ended in another filling than the crystal's. The outer ions' other fillings weren't searched, and one may lie lower."]}, "run_times": {"this_property": ["The learned potential PET-OMat, first guess at the structure, which DFT may not use (40 atoms): 12 s on 4 vCPUs (AMD EPYC).", "The learned potential PET-OMat, screening and relaxations of candidate slabs, 4 runs: from 2.1 min (at most 96 atoms, 1 face) to 26 min (at most 200 atoms, 11 faces) on 16 vCPUs (AMD EPYC), summing to 38 min.", "r²SCAN+U relaxation in a fixed cell, 7 runs (spin-polarised): from 1.8 min (40 atoms, 24 k-points, 7 steps) to 6.8 min (120 atoms, 6 k-points, cell with vacuum, 6 steps) on 16 vCPUs (AMD EPYC), summing to 29 min.", "r²SCAN+U single point, 9 runs (spin-polarised): from 16 s (40 atoms, 32 k-points) to 3.4 min (120 atoms, 8 k-points, cell with vacuum) on 16 vCPUs (AMD EPYC), summing to 11 min.", "r²SCAN+U relaxation in a fixed cell, with its SCF unconverged (80 atoms, 6 k-points, spin-polarised, cell with vacuum): 24 min on 16 vCPUs (AMD EPYC).", "r²SCAN+U relaxation in a fixed cell (80 atoms, 6 k-points, spin-polarised, cell with vacuum, 11 steps): 1.9 h on 32 vCPUs (AMD EPYC).", "r²SCAN+U single point with band energies, 2 runs (spin-polarised): 14 s (40 atoms, 16 k-points, bands at 1 k-point) and 6.7 min (120 atoms, 8 k-points, bands at 22 k-points, cell with vacuum) on 16 vCPUs (AMD EPYC).", "HSE06 single point with band energies, 2 runs (40 atoms, 16 k-points, bands at 1 k-point, spin-polarised): 45 to 61 s each on 32 vCPUs (AMD EPYC).", "PBEsol+U single point, 2 runs (40 atoms, 6 k-points, spin-polarised): 15 to 16 s each on 4 vCPUs (AMD EPYC).", "PBEsol+U search for the lowest filling of the orbitals (40 atoms, 6 k-points, spin-polarised, light settings): 2.0 min on 4 vCPUs (AMD EPYC).", "HSE06 single point (80 atoms, 6 k-points, spin-polarised, cell with vacuum): 3.9 h on 32 vCPUs (AMD EPYC).", "Together these used 215 vCPU-hours.", "These runs were for 4 cuts of its faces together."]}}